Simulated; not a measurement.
{"formula": "HfRh4Zn2In", "space_group": "P4/mmm", "property": "electric field gradients and quadrupole couplings", "method": {"name": "r²SCAN", "program": "dft", "known_error": "In our tests on 74 crystals, 83 quadrupole couplings of various elements lay typically 10% from the measured ones, and within 25% four times in five, though small ones can be far off."}, "notes": ["The gradients are for atoms at rest. Vzz is the tensor's principal value of largest size. A coupling is the size of eQVzz/h, for the isotope's tabulated quadrupole moment Q (Stone, IAEA, INDC(NDS)-0833, 2021). A site's number counts its element's sites in the structure's order.", "Spin–orbit coupling is left out, which can move the gradients at and beside Hf and In. In our tests it moved some heavy elements' by next to nothing, and Bi's in Bi₂Se₃ by over half."], "caution": "Some of these results are doubtful; see the notes after them.", "structure": {"cell": {"a": 4.375, "c": 6.26}, "sites": [["Hf", "1a", 0, 0, 0], ["Rh", "4i", 0, 0.5, 0.2498], ["Zn", "1b", 0, 0, 0.5], ["Zn", "1c", 0.5, 0.5, 0], ["In", "1d", 0.5, 0.5, 0.5]], "relaxed_in": "r²SCAN", "starting_structure": "a calculated one from the Open Quantum Materials Database"}, "values": {"sites": {"Hf": {"Vzz_1e21_V_per_m2": 0.63, "asymmetry": 0.0, "isotope": "177Hf", "quadrupole_coupling_size_MHz": 51.2, "highest_NQR_line_MHz": 11.0}, "Rh": {"Vzz_1e21_V_per_m2": -2.82, "asymmetry": 0.53}, "Zn1": {"Vzz_1e21_V_per_m2": -0.74, "asymmetry": 0.0, "isotope": "67Zn", "quadrupole_coupling_size_MHz": 2.18, "highest_NQR_line_MHz": 0.653}, "Zn2": {"Vzz_1e21_V_per_m2": 0.98, "asymmetry": 0.0, "isotope": "67Zn", "quadrupole_coupling_size_MHz": 2.89, "highest_NQR_line_MHz": 0.868}, "In": {"Vzz_1e21_V_per_m2": 0.45, "asymmetry": 0.0, "Vzz_axis": "along c", "isotope": "115In", "quadrupole_coupling_size_MHz": 8.36, "highest_NQR_line_MHz": 1.39}}}, "ground_state": {"method": "r²SCAN", "program": "dft", "energy_above_hull_meV_per_atom": 0, "magnetic_order": "none"}, "notes_on_the_results": {"notes": ["At In, a coarser mesh of k-points changes the gradient by 8%.", "By Löwdin's projections, In's p orbital along the axis of Vzz holds 0.83 electrons, and the two across it 0.86 each on average. These counts move charge from anions to cations, so they compare only between sites with like neighbours, and to about 0.03 electron. In our tests an imbalance of under 0.2 electron followed the gradient poorly.", "At Hf, Rh, Zn1 and Zn2, a coarser mesh of k-points may change the gradient by up to a quarter, or by 0.04 × 10²¹ V/m² where it is small."]}, "run_times": {"this_property": ["r²SCAN single point with electric field gradients (8 atoms, 3,042 k-points): 16 s on 16 vCPUs (AMD EPYC).", "r²SCAN single point with electric field gradients (8 atoms, 1,536 k-points): 31 s on 4 vCPUs (AMD EPYC).", "r²SCAN single point (8 atoms, 720 k-points): 23 s on 4 vCPUs (AMD EPYC).", "Together these used 7.9 vCPU-minutes."]}}